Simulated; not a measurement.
{"formula": "ScInS2", "space_group": "R-3m", "property": "point defect", "of": {"defect": "F on S's site"}, "method": {"name": "HSE06 supercell at one k-point, with the atoms held where r²SCAN left them after a search in PBEsol, and corrected for its size", "program": "VASP 6.6.1, with our DFT code for the band gap and the permittivities, and pydefect 0.10.1 for the correction"}, "notes": ["Charges from +1 to −1 were calculated, in a supercell of 48 atoms whose images lie 10.8 Å apart. There, at one mean-value k-point, away from Γ, VASP relaxed ten defect structures with PBEsol, and then, with r²SCAN, the best at each charge that the defect held. A relaxation stops, often at its first step in the second functional, once it is predicted to gain under 4 meV more in the first or 8 meV in the second, and that gain is counted. One that runs out of steps may have up to 50 meV left. The size correction (after Kumagai and Oba) uses a static permittivity of 44 to 119 by axis.", "Only the nearest neighbours are listed, so longer bonds may be left out.", "A shallow level's depth isn't the hybrid's own, since the model takes its mass and permittivity from the study in r²SCAN."], "caution": "Some of these results are doubtful; see the notes after them.", "structure": {"cell": {"a": 3.753, "c": 22.289}, "sites": [["Sc", "3a", 0, 0, 0], ["In", "3b", 0, 0, 0.5], ["S", "6c", 0, 0, 0.2691]], "relaxed_in": "r²SCAN", "starting_structure": "a calculated one from the Alexandria database"}, "values": {"host_band_gap_eV": 0.83, "stable_charges": [1, 0], "transition_levels": [{"charges": "+1/0", "above_valence_band_eV": 0.83, "below_conduction_band_eV": 0.0, "kind": "shallow donor"}]}, "ground_state": {"method": "r²SCAN", "program": "our DFT code", "energy_above_hull_meV_per_atom": 49, "magnetic_order": "none"}, "notes_on_the_results": {"notes": ["VASP then ran HSE06 on two of the defect's structures and on the perfect cell, with the atoms held. Those are the states that were stable in r²SCAN or might become so, and the hybrid hasn't tested any other charge. The valence-band top is the perfect cell's highest level, moved by r²SCAN's step from its k-point to the true top, and the gap of 0.8 eV is HSE06's by our DFT code.", "As the Fermi level rises through the gap, the defect's charge goes from +1 to 0. (+1/0) is shallow: no deeper state of its electron was found, and a hydrogen-like model with a calculated band mass of 0.86 free-electron masses binds it by under 0.01 eV. No negative state was found to be stable in the gap.", "Counting from the valence-band top, the study from r²SCAN's energies, in the same gap, has (+1/0) shallow, under 0.01 eV from the conduction-band bottom by a hydrogen-like model.", "At a charge of +1, it has 3 Sc at 2.27 Å, where S had 3 Sc at 2.60 Å and 3 In at 3.15 Å (of which 3 In are now 3.95 to 3.99 Å away), and lies 0.7 Å off the site.", "In HSE06 some of the charge is in a band at a charge of 0, so that state is left out.", "At a charge of −1 the extra electrons spread widely from each of the search's usual starting structures that settled in PBEsol, whose conduction band lies too low. So four distorted starting structures were relaxed again at a k-point where that band lies 0.30 eV higher. None gave a settled structure with those electrons localised in the gap. A DX centre isn't ruled out.", "These further numbers aren't settled. A state at a charge of 0 isn't counted, since some of the charge is in a band. If it is counted, then by HSE06's own states, at +1 and 0, (+1/0) lies 0.00 eV inside the conduction band. The energy of so spread an electron depends on the cell. At its one k-point, the perfect crystal's lowest empty level lies 0.32 eV above the conduction-band bottom, and the electron gains up to 0.12 eV by exchange with itself.", "The remaining notes are on the crystal's structure and ground state.", "Another structure of this formula, one built by analogy with a form of TlScS₂, in space group P6_3/mmc, lies 7 meV per atom below the crystal.", "At its size, the gap in r²SCAN is typically 20 to 40% too narrow, by our tests, and can be under half the real one."], "on_the_method": {"known_error": "Twenty donors' levels were 0.13 eV from measured ones on average, but the eight deeper than 0.1 eV were 0.3 off and the worst 1.2."}}, "run_times": {"this_property": ["Our DFT code, r²SCAN single point, 2 runs (4 atoms): 4 s (100 k-points) and 4 s (400 k-points) on 4 vCPUs (Intel Xeon).", "Our DFT code, HSE06 single point with band energies (4 atoms, 196 k-points, bands at 2 k-points): 23 s on 16 vCPUs (Intel Xeon).", "Our DFT code, r²SCAN single point with band energies (4 atoms, 256 k-points, bands at 4 k-points): 4 s on 4 vCPUs (Intel Xeon).", "Our DFT code, r²SCAN DFPT Γ-point phonons, permittivity and Born charges with their ground state (4 atoms, 196 k-points, further k-points of its own for the field's response): 45 s on 4 vCPUs (Intel Xeon).", "Our DFT code, r²SCAN DFPT Γ-point phonons with their ground state (4 atoms, 722 k-points): 26 s on 16 vCPUs (Intel Xeon).", "pydefect, finite-size charge corrections, 10 runs: 2 to 3 s each on 4 vCPUs, summing to 23 s.", "Its runs, timed or not, include those on the perfect crystal, and the semilocal search for the defect's structures."]}}